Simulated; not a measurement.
{"formula": "CsAcSnSe3", "space_group": "P2_1/m", "property": "Mössbauer parameters", "of": {"nucleus": "119Sn"}, "method": {"name": "r²SCAN+rVV10", "program": "dft", "known_error": "In our tests its isomer shifts missed 27 measured ones by 0.12 mm/s on average, and its splittings were typically a quarter off, and too large for tin(II)."}, "notes": ["The parameters are for atoms at rest. Velocities are for the γ ray of 23.87 keV. The splitting has the sign of eQVzz, for the excited level's tabulated quadrupole moment Q of −132 mb (Stone, IAEA, INDC(NDS)-0833, 2021).", "The isomer shift is against CaSnO₃ or SnO₂, from the density at the nucleus by a straight line that is fitted to the measured shifts of 27 sites. How well it ranks similar crystals hasn't been tested.", "Spin–orbit coupling is left out, which can move the gradients at and beside Sn. In our tests it moved some heavy elements' by next to nothing, and Bi's in Bi₂Se₃ by over half.", "The remaining notes are on the crystal's structure and ground state.", "The gap in r²SCAN+rVV10 is typically 20 to 30% too narrow, by our tests."], "structure": {"cell": {"a": 9.237, "b": 4.385, "c": 11.969, "beta": 106.84}, "sites": [["Cs", "2e", 0.2528, 0.25, 0.2874], ["Ac", "2e", 0.6565, 0.25, 0.1519], ["Sn", "2e", 0.1304, 0.25, 0.5605], ["Se", "2e", 0.0911, 0.25, 0.77], ["Se", "2e", 0.5858, 0.25, 0.8856], ["Se", "2e", 0.673, 0.25, 0.418]], "relaxed_in": "r²SCAN+rVV10", "starting_structure": "a calculated one from the Alexandria database"}, "values": {"sites": {"Sn": {"isomer_shift_mm_per_s": 2.9, "quadrupole_splitting_mm_per_s": 1.02, "Vzz_1e21_V_per_m2": -12.3, "asymmetry": 0.09, "Vzz_axis": "at 35° to its shortest bond (to Se)"}}}, "ground_state": {"method": "r²SCAN+rVV10", "program": "dft", "energy_above_hull_meV_per_atom": 42, "magnetic_order": "none"}, "notes_on_the_results": {"notes": ["By Löwdin's projections, Sn's valence shell holds 1.63 s and 1.99 p electrons, of which the p orbital along the axis of Vzz holds 0.74 electrons, and the two across it 0.63 each on average. These counts move charge from anions to cations, so they compare only between sites with like neighbours, and to about 0.03 electron. In our tests an imbalance of under 0.2 electron followed the gradient poorly. In a few test crystals an s electron was worth about +3.6 mm/s of shift, and a p electron −0.4."]}, "run_times": {"this_property": ["r²SCAN+rVV10 single point with electric field gradients (12 atoms, 96 k-points): 27 s on 16 vCPUs (Intel Xeon).", "r²SCAN+rVV10 single point (12 atoms, 96 k-points): 35 s on 16 vCPUs (Intel Xeon).", "Together these used 17 vCPU-minutes."]}}